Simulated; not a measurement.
{"formula": "K2CdPdO4", "space_group": "P2/m", "property": "electric field gradients and quadrupole couplings", "method": {"name": "r²SCAN", "program": "dft", "known_error": "In our tests on 74 crystals, 83 quadrupole couplings of various elements lay typically 10% from the measured ones, and within 25% four times in five, though small ones can be far off."}, "notes": ["The gradients are for atoms at rest. Vzz is the tensor's principal value of largest size. A coupling is the size of eQVzz/h, for the isotope's tabulated quadrupole moment Q (Stone, IAEA, INDC(NDS)-0833, 2021). A site's number counts its element's sites in the structure's order.", "The remaining notes are on the crystal's structure and ground state.", "The gap of an oxide of Zn, Cd, In or tetravalent Sn in r²SCAN is often half the real one."], "structure": {"cell": {"a": 5.854, "b": 3.231, "c": 6.232, "beta": 108.53}, "sites": [["K", "1a", 0, 0, 0], ["K", "1e", 0.5, 0.5, 0], ["Cd", "1f", 0, 0.5, 0.5], ["Pd", "1g", 0.5, 0, 0.5], ["O", "2m", 0.2619, 0, 0.6818], ["O", "2n", 0.3081, 0.5, 0.322]], "relaxed_in": "r²SCAN", "starting_structure": "a calculated one from the Alexandria database"}, "values": {"sites": {"K1": {"Vzz_1e21_V_per_m2": -3.44, "asymmetry": 0.54, "Vzz_axis": "at 40° to its shortest bond (to O)", "isotope": "39K", "quadrupole_coupling_size_MHz": 5.01, "highest_NQR_line_MHz": 2.62}, "K2": {"Vzz_1e21_V_per_m2": -7.35, "asymmetry": 0.39, "Vzz_axis": "at 42° to its shortest bond (to O)", "isotope": "39K", "quadrupole_coupling_size_MHz": 10.7, "highest_NQR_line_MHz": 5.49}, "Cd": {"Vzz_1e21_V_per_m2": 17.1, "asymmetry": 0.18}, "Pd": {"Vzz_1e21_V_per_m2": null}, "O1": {"Vzz_1e21_V_per_m2": 12.4, "asymmetry": 0.0, "isotope": "17O", "quadrupole_coupling_size_MHz": 7.65, "highest_NQR_line_MHz": 2.29}, "O2": {"Vzz_1e21_V_per_m2": -13.2, "asymmetry": 0.44, "isotope": "17O", "quadrupole_coupling_size_MHz": 8.15, "highest_NQR_line_MHz": 2.36}}}, "ground_state": {"method": "r²SCAN", "program": "dft", "energy_above_hull_meV_per_atom": 25, "magnetic_order": "none"}, "notes_on_the_results": {"notes": ["In 10²¹ V/m², Vzz comes out as −10.9 (asymmetry 0.05) at Pd. That isn't given as a value, since it's what is left of large parts that cancel, on which our codes have disagreed."]}, "run_times": {"this_property": ["r²SCAN single point with electric field gradients (8 atoms, 336 k-points): 21 s on 4 vCPUs (Intel Xeon)."]}}